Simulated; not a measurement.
{"what": "Modifying a surface, as before an etch: added H, on bare Ag(100)", "coverage": "1 H atom in the cell, which is 0.8 per nm², or 1/16 for each (1×1) cell of the unreconstructed face", "series": "The coverage changes, through 1, 4, 8, 12, 16, 24 and 32 in the cell.", "method": "Plane-wave PAW DFT in our DFT code, with a smooth cutoff centred on 570 eV, a Γ-centred 3×3 mesh, a dipole correction, and Gaussian smearing of 0.2 eV, extrapolated to zero. Slabs and gases were relaxed in r²SCAN+rVV10. RPBE and rev-vdW-DF2 are single points on the r²SCAN+rVV10 structures and lattice, and of those only rev-vdW-DF2 has dispersion. The cell keeps the untreated lattice, so a modified layer can be strained. Energies have no zero-point, thermal or spin–orbit terms, and none is a barrier. Each slab's energy had a search for lower electronic states, spin-polarised ones included. Each gas is the lowest of a few shapes, in each functional's own lowest spin, which needn't be the measured ground state.", "starting_surface": "Ag₈₀, over 132.9 Å². The slab was cut from the bulk crystal, with 5 atomic layers. The lowest 2 are held at the bulk's places.", "search": "Basin hopping with short anneals, on the learned potentials PET-MAD-XS and PET-MAD-S (1.6), which have no spin, tried 7,481 structures, with the added atoms on the surface, in its bonds and beneath it. The lowest structures with other added elements were also tried here, first on a learned potential. The surface's own atoms could move, but none was added or lost. A structure didn't count if a molecule had come off (but for a hydride that hydrogen bonds hold), if two like added atoms had bonded, if one lay among the held atoms, or if it stood over 6 Å above the starting top. DFT calculated 10 of them and relaxed 4, with PET-MAD-S choosing the optimiser's steps. DFT ranked them without spin, apart from the few that had a search for lower states. The lowest in this cell needn't be the real surface's form, nor one that it can reach.", "known_errors": "This kind's check against measurements passed for structures, and missed for energies and levels. In r²SCAN+rVV10, 25 bond lengths of adatoms on metals, Si and Ge were off by a mean 1.3% (0.03 Å), and the commonest site was right in all 30 layers, though for I on Ni(100) the lowest structure was a rebuilt one, and not the measured overlayer. It overbound H, O, Cl and I on metals by a mean 12% of the bond to the free atom (0.41 eV in 14 cases, against a mark of 8%), and by 28% in the four with a halogen. On those 14, rev-vdW-DF2 erred by 12% and RPBE by 5%. They take the lowest calculated coverage, which can be below the measured one. In r²SCAN+rVV10, eight changes of a work function, ionisation energy or electron affinity were off by a mean 38% (0.51 eV, against a mark of 25%), and 11 of 12 measured signs were right. The largest error was 87% (2.6 eV), for O on diamond, where the search found a rebuilt layer that the real surface needn't have. Against nine measured enthalpies of reactions among main-group gases, the bare electronic energies were off by a mean 2% (0.16 eV) in r²SCAN+rVV10, 8% in RPBE, 5% in rev-vdW-DF2 and 2% in HSE06. Against four of tungsten's fluorides, which also lack spin–orbit coupling, r²SCAN+rVV10 overbound by a mean 7% (0.9 eV). Removal energies haven't been checked against measurements, and aren't etch rates. They can jump by several eV between coverages, with how well the hole heals. Of about 1,600 whose remaining atoms another calculation also reached, a fifth were over 10% lower with the rest in its lowest known form. RPBE's removal energies can be far below the others'. In one test each on Si, TiN and HfO₂, relaxing the slabs in RPBE at its own volume raised them by 1, 5 and 19% (up to 0.65 eV), which closed under a fifth of that difference. A second search, twice as hard and from another seed, ended over 0.05 eV a cell above or below the first in 3 of 78 plain overlayers, and in 33 of 76 rebuilt layers. Those 33 differed by a median 3% of the mean reaction energy (0.04 eV), and four by over 10%. On the same structures and one k-point, VASP differed from our DFT code by a mean 0.7% in both 173 reaction energies (0.01 eV) and 100 removal energies (0.03 eV).", "lowest_structure_in_r²SCAN+rVV10": "The added atoms lie on the surface, and break none of its back bonds.", "reaction_energies_eV (negative is downhill)": [{"reaction": "1/2 H₂(g) → H(surface)", "mean_from_the_starting_surface": {"r²SCAN+rVV10": 0.2, "RPBE": 0.48, "rev-vdW-DF2": 0.32}, "methods_on_its_sign": "they agree"}, {"reaction": "H(g) → H(surface)", "mean_from_the_starting_surface": {"r²SCAN+rVV10": -2.14, "RPBE": -1.8, "rev-vdW-DF2": -2.11}, "methods_on_its_sign": "they agree"}], "taking_off_an_atom": {"about": "The energy to take one atom of the surface into the gas, alone or with ligands from within 5 Å. PET-MAD-S ranked up to 12 unlike atoms that have enough within that reach, mostly with only their own and the nearest others, and DFT relaxed what the easiest of those left behind. That had no further search, so each value is an upper bound on its reaction's energy in this cell. A lone atom was taken from a modified site. Bonds and moves are net changes, since a like atom can drop into the hole. Only these products were tried.", "from_this_surface": [{"leaves_as": "Ag(g)", "its_unpaired_electrons_in_r²SCAN+rVV10": 1, "energy_eV": {"r²SCAN+rVV10": 3.58, "RPBE": 2.26, "rev-vdW-DF2": 3.13}, "methods_on_the_sign": "they agree", "bonds_cut": {"Ag–Ag": 8, "Ag–H": 1}, "atoms_tried": 1, "largest_move_of_the_rest_Å": 0.3}, {"leaves_as": "AgH(g)", "its_unpaired_electrons_in_r²SCAN+rVV10": 0, "energy_eV": {"r²SCAN+rVV10": 3.35, "RPBE": 1.83, "rev-vdW-DF2": 2.77}, "methods_on_the_sign": "they agree", "bonds_cut": {"Ag–Ag": 8, "Ag–H": 4}, "its_ligands": "It had none of its 1 ligand, and took 1 from other atoms.", "atoms_tried": 3, "largest_move_of_the_rest_Å": 0.07}], "from_the_starting_surface": [{"leaves_as": "Ag(g)", "its_unpaired_electrons_in_r²SCAN+rVV10": 1, "energy_eV": {"r²SCAN+rVV10": 3.69, "RPBE": 2.36, "rev-vdW-DF2": 3.23}, "methods_on_the_sign": "they agree", "bonds_cut": {"Ag–Ag": 8}, "atoms_tried": 1, "largest_move_of_the_rest_Å": 0.04}]}, "the_modified_layer": {"about": "All in r²SCAN+rVV10, as means over each group. For the surface's own atoms, two numbers are the values before and after the modification. Bonds are judged by distance. A back bond joins two of the starting surface's atoms, other than H and terminal groups, and counts as broken once it's 25% longer or another atom has gone into it. ICOHP (more negative for a stronger covalent bond, and not a bond energy) and the bond order ICOBI come from our DFT code's own, still provisional projection, and compare only between bonds of the same elements. Bader's charges are left out where their basins are in doubt. Löwdin's depend on the projection, and show only trends.", "added_atoms": [{"atoms": "1 H, bonded to 4 Ag", "height_over_those_Å": 0.52, "Bader_charge_e": -0.24, "Löwdin_charge_e": -0.39, "H–Ag": {"length_Å": 2.089, "range_Å": [2.06, 2.12], "ICOHP_eV": -0.81, "ICOBI": 0.12}}], "lowest_and_highest_added_atom_over_the_starting_top_Å": [0.54, 0.54], "mean_distance_to_the_nearest_like_added_atom_Å": {"H": 11.53}, "the_surface's_atoms": [{"atoms": "4 Ag, bonded to 1 H of the added atoms", "rise_Å": 0.02, "Bader_charge_e": [-0.02, 0.05], "change_of_Löwdin_charge_e": 0.11, "back_bonds_an_atom": {"before": 8.0, "kept": 8.0}, "kept_back_bonds": {"to": "Ag", "length_Å": [2.87, 2.88], "ICOHP_eV": [-0.65, -0.6], "ICOBI": [0.105, 0.095]}}], "broken_back_bonds_in_the_cell": 0}, "levels_eV": {"work_function_before_and_after": {"r²SCAN+rVV10": [4.28, 4.27], "RPBE": [4.05, 4.04], "rev-vdW-DF2": [4.53, 4.52]}, "its_change": {"r²SCAN+rVV10": -0.01, "RPBE": 0.0, "rev-vdW-DF2": -0.01}}, "other_structures": {"others_that_r²SCAN+rVV10_relaxed_to_within_0.01_to_0.2_eV_a_cell": 1, "some_with_other_sites_or_bonds (which needn't be the next lowest)": [{"r²SCAN+rVV10_energy_above_this_one_eV_a_cell": 0.06, "added_atoms": "1 H bonded to 2 Ag. Broken bonds of the surface's own: 0."}, {"r²SCAN+rVV10_energy_above_this_one_eV_a_cell": 0.54, "added_atoms": "1 H bonded to 3 Ag. Broken bonds of the surface's own: 8. New ones: 8."}]}, "structure": {"about": "Relaxed in r²SCAN+rVV10, in Cartesian Å, and without its 48 deepest atoms.", "cell": [[11.53, 0.0, 0.0], [0.0, 11.53, 0.0], [0.0, 0.0, 28.0]], "added": ["H 8.65 8.60 10.67"], "others": ["Ag 10.08 7.22 10.15", "Ag 7.22 7.21 10.15", "Ag 7.22 10.08 10.15", "Ag 10.08 10.08 10.15", "Ag 1.44 1.44 10.12", "Ag 1.44 4.33 10.12", "Ag 4.33 1.44 10.12", "Ag 4.33 4.33 10.12", "Ag 7.21 1.43 10.12", "Ag 10.09 1.43 10.12", "Ag 4.33 10.09 10.12", "Ag 1.44 10.09 10.12", "Ag 4.33 7.21 10.12", "Ag 1.43 7.21 10.12", "Ag 7.21 4.33 10.12", "Ag 10.09 4.33 10.12", "Ag 5.78 5.78 8.14", "Ag 11.52 5.78 8.14", "Ag 5.78 11.52 8.14", "Ag 11.52 11.52 8.14", "Ag 2.88 2.88 8.12", "Ag 2.88 0.00 8.12", "Ag 5.76 2.88 8.12", "Ag 0.00 2.88 8.12", "Ag 2.88 5.76 8.12", "Ag 2.88 8.65 8.12", "Ag 8.65 2.88 8.12", "Ag 8.65 0.00 8.11", "Ag 5.76 8.65 8.11", "Ag 0.00 8.65 8.11", "Ag 8.65 5.76 8.11", "Ag 8.65 8.65 8.04"]}, "second_search": {"method": "A random sample of series was searched again, twice as hard and from another seed, with the same DFT. The rest of this record is the first search's.", "lowest_structure_in_r²SCAN+rVV10": "The added atoms lie on the surface, and break none of its back bonds.", "mean_energy_of 1/2 H₂(g) → H(surface), eV": {"r²SCAN+rVV10": 0.2, "RPBE": 0.49, "rev-vdW-DF2": 0.32}, "change_of_the_work_function_eV": {"r²SCAN+rVV10": -0.01, "RPBE": 0.0, "rev-vdW-DF2": -0.01}}, "run_times": ["r²SCAN+rVV10 relaxation of the starting surface in our DFT code, with other functionals' single points (80 atoms): 1,541 s on 16 vCPUs (AMD EPYC).", "r²SCAN+rVV10 relaxations of a gas in our DFT code, with other functionals' single points, 4 runs (1 to 2 atoms): 29 to 164 s each on 8 vCPUs (AMD EPYC).", "relaxations with the treatment undone, on the learned potential PET-MAD-S (1.6): 21 s on 32 vCPUs (AMD EPYC 9755).", "r²SCAN+rVV10 relaxations of the surfaces that products leave behind, in our DFT code, with other functionals' single points, 2 runs (79 to 80 atoms): 731 to 3,007 s each on 32 vCPUs (AMD EPYC, AMD EPYC 9755).", "basin hopping on the learned potentials PET-MAD-XS and PET-MAD-S (1.6), 4 runs (81 atoms): 715 to 1,771 s each on 16 vCPUs (AMD EPYC, Intel Xeon).", "r²SCAN+rVV10 relaxations of a coverage's candidates in our DFT code, with other functionals' single points, 2 runs (81 atoms): 4,135 to 4,543 s each on 32 vCPUs (AMD EPYC 9755, Intel Xeon 6975P-C).", "relaxations with a learned potential, and not DFT (81 atoms): 1 s on one shared H100."]}